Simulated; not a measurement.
{"formula": "Y4Se7S", "space_group": "P1", "property": "relaxed structure and formation energy", "method": {"name": "r²SCAN", "program": "dft", "known_error": "On compounds other than oxides and halides in our tests, it missed measured formation enthalpies by 0.06 eV per atom and volumes by 1.6% on average. Its competing phases and elements may have used any of our builds. Put on one zero, their energies agreed within 0.13 meV per atom in nine of ten, but about one magnetic run in fifty ended in another state."}, "notes": ["A learned potential took the relaxation's first steps, and DFT finished it. No distortion of lower symmetry was looked for, except any that an order of spins or orbitals brings, so the crystal may be unstable against one.", "The hull is built from a list of measured and predicted phases of these elements, in the same method. Most of those were relaxed by a learned potential and then loosely by DFT, which in a few left the potential's cell as it was.", "In our tests the cohesive energies of 22 transition metals missed by 0.4 eV per atom on average, and a compound carries its elements' errors in proportion.", "A label such as Y1 counts that element's sites, in the structure's order.", "The formation energy is relative to hcp Y (ferromagnetic in r²SCAN, unlike the real metal; the moments lower that metal by about 40 meV per Y atom), trigonal Se and orthorhombic S₈.", "Our list of phases has no other structure of this formula, so none was compared."], "caution": "Some of these results are doubtful; see the notes after them.", "structure": {"cell": {"a": 4.058, "b": 8.234, "c": 8.212, "alpha": 90.2, "beta": 90.03, "gamma": 89.95}, "sites": [["Y", "1a", 0, 0, 0], ["Y", "1a", 0.048, 0.4998, 0.0102], ["Y", "1a", 0.4837, 0.7602, 0.56], ["Y", "1a", 0.5585, 0.2475, 0.5589], ["Se", "1a", 0.0297, 0.5008, 0.6534], ["Se", "1a", 0.0865, 0.2452, 0.2865], ["Se", "1a", 0.4632, 0.0058, 0.2798], ["Se", "1a", 0.5132, 0.753, 0.9127], ["Se", "1a", 0.5291, 0.2503, 0.9126], ["Se", "1a", 0.578, 0.5081, 0.282], ["Se", "1a", 0.9532, 0.7476, 0.2858], ["S", "1a", 0.0103, 0.0001, 0.6514]], "relaxed_in": "r²SCAN", "before_relaxation": {"source": "a guess, made by putting other elements into another crystal's structure, and relaxing or resizing it with learned potentials", "space_group": "P1", "cell": {"a": 4.063, "b": 8.153, "c": 8.228, "alpha": 90.11, "beta": 90.03, "gamma": 90.01}, "sites": [["Y", "1a", 0, 0, 0], ["Y", "1a", 0.0453, 0.4998, 0.0101], ["Y", "1a", 0.4869, 0.7629, 0.5592], ["Y", "1a", 0.5555, 0.2505, 0.5587], ["Se", "1a", 0.031, 0.5023, 0.6528], ["Se", "1a", 0.085, 0.2461, 0.2858], ["Se", "1a", 0.4617, 0.0078, 0.2803], ["Se", "1a", 0.5133, 0.7533, 0.9124], ["Se", "1a", 0.5283, 0.2512, 0.9123], ["Se", "1a", 0.5782, 0.5087, 0.2823], ["Se", "1a", 0.9544, 0.7487, 0.2853], ["S", "1a", 0.0086, 0.0014, 0.6505]]}}, "values": {"formation_energy_eV_per_atom": -1.827, "energy_above_hull_meV_per_atom": 34, "cohesive_energy_eV_per_atom": 4.92, "band_gap_eV": 0.16, "gap_is_direct": false, "least_direct_gap_eV": 1.24, "density_g_per_cm3": 5.69, "volume_Å3_per_atom": 22.87, "magnetic_order": "none", "dimensions_of_bonding": 3, "is_polar": true, "nearest_neighbours_Å": {"Se–Se": 2.49, "Y–S": 2.84, "Y–Se": 2.9}, "neighbours": {"Y1": "1 S at 2.86 Å and 8 Se at 2.90 to 3.17 Å", "Y2": "9 Se at 2.93 to 3.11 Å", "Y3 and Y4": "2 S at 2.84 to 3.11 Å and 7 Se at 2.90 to 3.17 Å", "Se1": "5 Y (3 at 2.93, 1 at 3.09 and 1 at 3.17 Å)", "Se2, Se3, Se6 and Se7": "3 Se (1 at 2.49 and 2 at 2.91 to 2.99 Å) and 4 Y at 2.94 to 3.17 Å", "Se4 and Se5": "5 Y at 2.90 to 3.11 Å", "S": "5 Y at 2.84 to 3.11 Å"}, "lowest_mixture_of_other_formulas": [{"formula": "Y2Se3", "space_group": "Fddd", "share_of_atoms": 0.625, "formation_energy_eV_per_atom": -2.198, "structure_is_from": "the Materials Project"}, {"formula": "Y2SeS2", "space_group": "Immm", "share_of_atoms": 0.208, "formation_energy_eV_per_atom": -2.339, "structure_is_by_analogy": true}, {"formula": "Se", "share_of_atoms": 0.167}], "energy_above_that_mixture_meV_per_atom": 34}, "notes_on_the_results": {"notes": ["With a gap as narrow as this crystal's, r²SCAN can put the wrong valley lowest, as it does in Ge.", "Through its 8 Se and 1 S, Y1 shares faces with 4 Y, edges with 8 Y, and corners with 4 Y. Through its 9 Se, Y2 shares faces with 4 Y, edges with 8 Y, and corners with 4 Y. Through their 7 Se and 2 S, Y3 and Y4 each share faces with 4 Y, edges with 8 Y, and corners with 4 Y.", "The relaxed crystal is itself among the listed phases, one built by analogy with a form of La₄Se₇S.", "No moments survive from a start with parallel spins.", "The band gap is indirect, from the zone-boundary point k = (0.5, 0.5, −0.5) to Γ. The least direct gap lies at Γ. Here k is in the reciprocal axes of the conventional cell.", "In r²SCAN, a gap as narrow as this crystal's is often half the real one, or less."]}, "run_times": {"relaxation_and_ground_state": ["The learned potential PET-MAD, first guess at the structure, which DFT may not use (12 atoms): 13 s on 4 vCPUs (AMD EPYC).", "r²SCAN single point, 2 runs (12 atoms): 16 s (48 k-points, light settings) and 37 s (32 k-points, spin-polarised) on 4 vCPUs (AMD EPYC).", "r²SCAN single point, 3 runs (12 atoms): from 11 s (48 k-points, spin-polarised, light settings) to 18 s (160 k-points) on 16 vCPUs (AMD EPYC), summing to 44 s.", "r²SCAN relaxation (12 atoms, 144 k-points, 8 steps): 41 s on 16 vCPUs (AMD EPYC).", "r²SCAN single point with band energies, 4 runs (12 atoms, 80 k-points): from 11 s (bands at 16 k-points) to 25 s (bands at 250 k-points) on 16 vCPUs (AMD EPYC), summing to 66 s.", "Together these used 45 vCPU-minutes."]}}